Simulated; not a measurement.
{"formula": "ZrSi", "space_group": "Pnma", "property": "relaxed structure and ground state", "method": {"name": "MS2", "program": "VASP 6.6.1", "in_general": "The crystal is relaxed with density functional theory in VASP, a plane-wave PAW code, using MS2, a meta-GGA functional, with spin. DFT starts from a learned potential's guess (PET-MAD or PET-OMat) where that lies near the starting structure, and from the starting structure too where the guess goes far. A few collinear magnetic orders are tried wherever a moment survives, and the relaxation keeps the starting symmetry unless such an order lowers it. All this is at 0 K, for perfectly ordered crystals, without zero-point energy, spin–orbit coupling, a Hubbard U or long-range dispersion forces. VASP gives the energies, forces and stresses, and our own optimiser moves the atoms and the cell, with the stress corrected for the finite cutoff. In our tests, runs on one structure settled in states up to 0.17 eV per atom apart, and volumes were up to 8% too small."}, "values": {"volume_Å3_per_atom": 17.52, "density_g_per_cm3": 5.65, "formation_energy_eV_per_atom": -0.898, "band_gap_eV": 0.0, "magnetic_order": "none"}, "structure": {"cell": {"a": 7.001, "b": 3.778, "c": 5.298}, "sites": [["Zr", "4c", 0.1756, 0.25, 0.1248], ["Si", "4c", 0.0431, 0.25, 0.6373]], "relaxed_in": "MS2", "starting_structure": "a calculated one from the Materials Project", "before_relaxation": {"space_group": "Pnma", "cell": {"a": 7.007, "b": 3.793, "c": 5.317}, "sites": [["Zr", "4c", 0.1752, 0.25, 0.1246], ["Si", "4c", 0.0427, 0.25, 0.6369]]}}, "notes_on_the_results": {"notes": ["Relaxed ZrSi: space group Pnma, 8 atoms in the primitive cell, 17.52 Å³ per atom, 5.65 g/cm³", "Neighbours: Zr has 7 Si at 2.73 to 2.92 Å and 6 Zr (2 at 3.37 and 4 at 3.42 Å). Si has 2 Si at 2.46 Å (100° apart) and 7 Zr at 2.73 to 2.92 Å.", "Formation energy: −0.898 eV per atom, from hcp Zr (space group P6_3/mmc) and Si (space group Fd-3m).", "Magnetism: no moments. No lower state came from starting with parallel spins.", "Band gap (MS2): none, as the valence and conduction bands overlap, by at least 0.64 eV. The density of states at the Fermi level, averaged over about 0.1 eV, is 0.23 per eV per atom."]}, "run_times": {"this_calculation": ["VASP, MS2 single point, 4 runs (8 atoms): from 99 s (168 k-points, light settings) to 3.7 min (168 k-points, spin-polarised, light settings) on 4 vCPUs (AMD EPYC), summing to 11 min.", "The learned potential PET-OMat, finite-difference Hessian to precondition DFT's relaxation, 2 runs (8 atoms): 10 s each on 4 vCPUs (AMD EPYC).", "VASP, MS2 relaxation, 2 runs (8 atoms): 2.5 min (320 k-points, 3 steps) and 4.9 min (144 k-points, 4 steps) on 16 vCPUs.", "VASP, MS2 single point with band energies (8 atoms, 320 k-points, bands at 756 k-points): 10 min on 16 vCPUs (Intel Xeon).", "Together these used 5.4 vCPU-hours."]}}